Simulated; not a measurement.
{"material": "a (111) superlattice of rock-salt MgO and BeO, with 3 and 1 planes of cations in turn, stress-free", "wanted": "its permittivity, soft modes and gap, as a capacitor's dielectric", "series": ["a (hkl) superlattice of rock-salt MgO and BeO, with 3 and 1 planes of cations in turn, stress-free: the layers' plane changes", "a (111) superlattice of rock-salt MgO and BeO, stress-free: the number of planes of each changes", "a (111) superlattice of rock-salt MgO and another oxide, with 3 and 1 planes of cations in turn, stress-free: that oxide changes"], "method": "Plane-wave PAW DFT in VASP 6.6.1 (a patched build, r10), at 0 K and without spin, in a neutral periodic cell, Mg₁₂Be₄O₁₆. It has a cutoff of 600 eV, mostly the GW potentials, a correction for Pulay stress, and 16 k-points, moved a quarter of a step off Γ. The learned potential PET-MAD searched for distortions from 34 shaken starts, and PBEsol relaxed its lowest minimum. Each functional relaxed the atoms and the lattice itself, and went on downhill wherever a vibration at Γ was unstable, alone or with a strain, whose stiffness was taken from the learned potential. So only distortions with this cell's period were tried. PBEsol then relaxed the cell again from the lowest minimum of at least eight more searches, each four times as long as the first and from another seed. None ended in another form of this phase that was clearly lower. Lower forms may remain. Force constants are by central differences: along all 93 directions in PBEsol, and along the soft and polar ones (10 in r²SCAN+rVV10 and 11 in the LDA) in the others, with PBEsol's between the rest. Optical permittivities and Born charges are by perturbation theory, which VASP doesn't have for meta-GGAs. So each permittivity that is labelled r²SCAN+rVV10 has that functional's structure and forces, but PBEsol's optical part and Born charges on that structure. For fields of 1 MV/cm, the atoms are relaxed at fixed strain under the field's forces on their zero-field Born charges, with the symmetry that the field leaves. Gaps are on a finer mesh through Γ. A hybrid's is for the r²SCAN+rVV10 structure, as PBEsol's gap there plus the hybrid's change from it on a coarse mesh. The dielectric-dependent hybrid is PBE0 with its share of exact exchange set to 1 over PBEsol's mean optical permittivity there.", "definitions": "Permittivities are relative and at fixed strain, for one domain with classical ions at 0 K, and have no part from moving walls, hopping defects or carriers. a, b and c are the conventional axes of the ideal rock-salt structure, as this cell deforms them. Where it shears them, values along a, b and c are along the three perpendicular directions that lie nearest to them. A mean is a third of the trace. A numerical range is for every force constant being 0.1 eV/Å² stiffer or softer, and a permittivity is given as over a value where a direction that carries a dipole is too flat to resolve. The permittivity between two fields is the change in electric displacement over the change in field, each applied to the relaxed cell. An axis's soft mode is the lowest transverse vibration that gives at least a tenth of the ions' permittivity along it, or else the one that gives most. Where several give about a tenth, a slight change in the forces can change which that is. A negative frequency is an imaginary one. A polar distortion is one that allows a polarisation which the ions on their ideal sites wouldn't, and may be only a dopant's off-centring. Shifts are from the nearest ideal sites, less the anions' mean shift. Their polarisation has no part from the electrons, and includes that of the atoms that move around a dopant or vacancy, which isn't ferroelectricity. Space groups hold within 0.012 Å, and coordinations are Hoppe's effective ones. A cell's framework is the bonds of the cations on Mg's sites, up to 1.3 times each one's mean length. The cell counts as its phase while it keeps most of the ideal framework's bonds, gains few others, and keeps roughly its shape, so it may be tilted, distorted, or rebuilt around a dopant.", "known_errors": ["Against measurements, where the first method is judged by marks that were set beforehand. In these checks alone, a cell with any polar distortion counts as having a 1/ε of 0, since none of the measured crystals is ferroelectric.", "1/ε of rock-salt oxides at room temperature, in r²SCAN+rVV10, PBEsol and the LDA: 4 values are off by a mean 20%, 32% and 29%, or with signs −18%, −32% and −27% (mark 20%). That passes.", "1/ε between undoped oxides or their axes, in r²SCAN+rVV10, PBEsol and the LDA: 20 changes are off by 23%, 24% and 26% of their mean size (mark 50%); the sign is right in 20, 20 and 20 of 20 (mark 80%). That passes. Scored again afterwards, with each polar cell's own permittivity: 20 changes are off by 24%, 26% and 26% of their mean size; the sign is right in 20, 19 and 20 of 20.", "The permittivity in a field has no check against measurements for such oxides.", "Undoped oxides' soft modes at room temperature, in r²SCAN+rVV10, PBEsol and the LDA: 11 values are off by a mean 17%, 27% and 15%, or with signs −14%, −27% and −9% (mark 15%). That misses.", "Undoped oxides' lattice constants at room temperature, in r²SCAN+rVV10, PBEsol and the LDA: 12 values are off by a mean 0.2%, 0.3% and 1.2%, or with signs −0.2%, −0.3% and −1.2% (mark 0.5%). That passes.", "Undoped oxides' optical permittivity, which for the first method is PBEsol's on its structure, in r²SCAN+rVV10, PBEsol and the LDA: 7 values are off by a mean 15%, 16% and 15%, or with signs 15%, 16% and 15% (mark 10%). That misses.", "Undoped oxides' gaps, mostly optical ones, in HSE06, the dielectric-dependent hybrid, r²SCAN+rVV10, PBEsol and the LDA: 18 values are off by a mean 8%, 6%, 29%, 42% and 40%, or with signs −2.6%, 3.0%, −29%, −42% and −40% (mark 10%); 11 changes are off by 38%, 20%, 38%, 48% and 43% of their mean size (mark 50%); the sign is right in 10, 11, 10, 9 and 10 of 11 (mark 80%). That passes.", "No superlattice has a check against measurements.", "Measured films of about Mg₁₃Be₃O₁₆ have a permittivity of 18 (Lee and others), nearly twice MgO's, which this method misses: r²SCAN+rVV10 gives about 9.6, against MgO's 9.5.", "A finer k-mesh moved a soft mode's force constant by up to 0.1 eV/Å² in rutile, anatase and SrTiO₃, which is about 3% of a permittivity of 100, and 30% of one of 1,000. Equivalent axes can differ by as much. Four cases were repeated whole on finer meshes, which moved their gaps by under 1%.", "In the first 63 repeats in Quantum ESPRESSO, with other potentials, PBEsol's 1/ε differed by a median 3%. Soft crystals differed more: KTaO₃'s permittivity was about 330 here and 2,500 there, and BaO's 109 and 75.", "The learned potential slightly favours polar forms. Of the first 135 cells that were searched again from another seed, two ended lower, by 1 and 4 meV per formula unit. "], "doubts": ["Some of these results are doubtful; see the notes after them."], "static_permittivity_normal_to_the_layers": {"r²SCAN+rVV10": 10.9, "PBEsol": 11.4, "LDA": 10.5}, "static_permittivity_along_a_b_c": {"r²SCAN+rVV10": [12.1, 8.43, 12.1], "PBEsol": [12.9, 8.89, 12.9], "LDA": [11.7, 8.46, 11.7]}, "mean_static_permittivity": {"r²SCAN+rVV10": 10.9, "PBEsol": 11.5, "LDA": 10.6}, "principal_static_permittivities": {"r²SCAN+rVV10": [8.41, 11.3, 12.9], "PBEsol": [8.86, 12.1, 13.6], "LDA": [8.41, 11.0, 12.4]}, "optical_permittivity_along_a_b_c": {"PBEsol on the r²SCAN+rVV10 structure": [3.17, 3.13, 3.17], "PBEsol": [3.18, 3.15, 3.18], "LDA": [3.13, 3.1, 3.13]}, "normal to the layers": {"static_permittivity's_numerical_range": {"r²SCAN+rVV10": [10.7, 11.0], "PBEsol": [11.3, 11.6], "LDA": [10.4, 10.6]}, "permittivity_between_fields_of_±1_MV_per_cm": {"r²SCAN+rVV10": 10.9, "PBEsol": 11.4, "LDA": 10.5}, "polarisation_gained_in_each_field_uC_per_cm2": {"r²SCAN+rVV10": [0.87, 0.87], "PBEsol": [0.92, 0.92], "LDA": [0.84, 0.84]}, "energy_stored_in_each_field_J_per_cm3": {"r²SCAN+rVV10": [0.44, 0.44], "PBEsol": [0.46, 0.46], "LDA": [0.42, 0.42]}}, "soft_mode_along_a_b_c_per_cm": {"r²SCAN+rVV10": [186, 403, 186], "PBEsol": [167, 383, 167], "LDA": [357, 402, 357]}, "its_share_of_the_ions'_permittivity": {"r²SCAN+rVV10": [0.12, 0.1, 0.12], "PBEsol": [0.1, 0.12, 0.1], "LDA": [0.16, 0.14, 0.16]}, "the_cell's_lowest_and_highest_optical_vibration_per_cm": {"PBEsol": [144, 1136]}, "gap_eV": {"r²SCAN+rVV10": 5.59, "PBEsol": 4.55, "LDA": 4.91, "HSE06": 6.55, "dielectric-dependent hybrid": 7.99}, "dielectric-dependent_hybrid's_share_of_exact_exchange": 0.317, "space_group": {"r²SCAN+rVV10": "C2/m", "PBEsol": "C2/m", "LDA": "C2/m"}, "a_b_c_A": {"r²SCAN+rVV10": [4.281, 3.916, 4.281], "PBEsol": [4.306, 3.935, 4.306], "LDA": [4.249, 3.895, 4.249]}, "angles_deg": {"r²SCAN+rVV10": [91.7, 89.7, 91.7], "PBEsol": [91.7, 89.7, 91.7], "LDA": [91.6, 89.7, 91.6]}, "volume_per_formula_unit_A3": {"r²SCAN+rVV10": 17.92, "PBEsol": 18.22, "LDA": 17.56}, "mean_polar_shift_of_Mg_along_a_b_c_A": {"r²SCAN+rVV10": [0.0, 0.0, 0.0], "PBEsol": [0.0, 0.0, 0.0], "LDA": [0.0, 0.0, 0.0]}, "what_explains_them_in_r²SCAN+rVV10": {"by_element": {"Mg": {"mean_bond_A": 2.083, "shortest_bond_A": 1.949, "coordination": 5.7, "largest_shift_A": 0.33, "mean_PBEsol_born_charge_along_a_b_c_e": [1.99, 1.97, 1.99]}, "Be": {"mean_bond_A": 1.621, "shortest_bond_A": 1.485, "coordination": 3.4, "largest_shift_A": 1.07, "mean_PBEsol_born_charge_along_a_b_c_e": [1.82, 1.68, 1.82]}, "O": {"largest_shift_A": 0.49, "mean_PBEsol_born_charge_along_a_b_c_e": [-1.95, -1.9, -1.95]}}, "framework's_bonds": {"ideal": 96, "lost": 10, "new": 0}, "valence_edge": {"over_the_mean_potential_at_the_oxygen_cores_eV": 121.49, "elements'_shares": {"O": 0.97}}, "conduction_edge": {"over_the_mean_potential_at_the_oxygen_cores_eV": 127.08, "elements'_shares": {"O": 0.51, "Mg": 0.38, "Be": 0.11}}}, "changes": {"from": "rock-salt MgO, stress-free", "1000 over the mean static permittivity": {"r²SCAN+rVV10": -13.7, "PBEsol": -12.4, "LDA": -12.0, "methods_agree_on_the_sign": "yes"}, "the gap, in eV": {"r²SCAN+rVV10": -0.16, "PBEsol": -0.1, "LDA": -0.13, "HSE06": -0.11, "dielectric-dependent hybrid": -0.12, "methods_agree_on_the_sign": "yes"}}, "r²SCAN+rVV10_structure": {"cell_A": [[4.269, 0.0, -4.269], [4.34, -3.974, 0.071], [-8.512, -3.737, -4.243]], "fractional_positions": {"Mg": "0.2498 0.7500 0.7500; 0.7516 0.2473 0.7505; 0.2484 0.2527 0.7495; 0.0234 0.9481 0.4837; 0.0153 0.4694 0.5000; 0.5123 0.9481 0.4837; 0.7502 0.7500 0.7500; 0.5330 0.4350 0.5010; 0.9766 0.5519 0.0163; 0.4670 0.0650 0.9990; 0.9847 0.0306 0.0000; 0.4877 0.5519 0.0163", "Be": "0.1733 0.2500 0.2500; 0.3589 0.5565 0.2743; 0.8267 0.2500 0.2500; 0.6411 0.9435 0.2257", "O": "0.1120 0.1479 0.8763; 0.6173 0.6484 0.8830; 0.1141 0.6506 0.8788; 0.6163 0.1479 0.8763; 0.1176 0.1192 0.3544; 0.3837 0.3521 0.6237; 0.8859 0.8494 0.6212; 0.3827 0.8516 0.6170; 0.8880 0.3521 0.6237; 0.3288 0.4590 0.1165; 0.6316 0.5323 0.3622; 0.6712 0.0410 0.3835; 0.1984 0.5323 0.3622; 0.8016 0.9677 0.1378; 0.8824 0.3808 0.1456; 0.3684 0.9677 0.1378"}}, "notes_on_the_results": {"doubts": ["From some starts the learned potential relaxed the rock-salt cell into another structure, which it put about 46 meV per formula unit lower, so that cell is probably only metastable."]}, "run_times": ["a search with the learned potential PET-MAD, 3 runs (8 to 32 atoms): 26 to 140 s each on 16 vCPUs (AMD EPYC).", "PBEsol relaxation in VASP, 4 runs (32 atoms): 75 to 152 s each on 32 vCPUs (AMD EPYC, Intel Xeon).", "PBEsol forces on displaced atoms in VASP, 5 runs (32 atoms): 356 to 485 s each on 32 vCPUs (AMD EPYC, Intel Xeon).", "r²SCAN+rVV10 relaxation in VASP (32 atoms): 395 s on 32 vCPUs (AMD EPYC).", "PBEsol permittivity and Born charges by perturbation theory in VASP, 2 runs (32 atoms): 266 to 291 s each on 32 vCPUs (AMD EPYC).", "r²SCAN+rVV10 forces on displaced atoms in VASP, 4 runs (32 atoms): 457 to 577 s each on 32 vCPUs (AMD EPYC, Intel Xeon).", "r²SCAN+rVV10 relaxation under constant forces in VASP (32 atoms): 350 s on 32 vCPUs (AMD EPYC).", "PBEsol relaxation under constant forces in VASP (32 atoms): 89 s on 32 vCPUs (AMD EPYC).", "LDA relaxation in VASP (32 atoms): 135 s on 32 vCPUs (AMD EPYC).", "LDA forces on displaced atoms in VASP, 2 runs (32 atoms): 83 to 308 s each on 32 vCPUs (AMD EPYC).", "LDA permittivity and Born charges by perturbation theory in VASP (32 atoms): 260 s on 32 vCPUs (Intel Xeon).", "LDA relaxation under constant forces in VASP (32 atoms): 109 s on 32 vCPUs (AMD EPYC).", "a search with the learned potential PET-MAD, 8 runs (32 atoms): 137 to 297 s each on 32 vCPUs (AMD EPYC, Intel Xeon).", "r²SCAN+rVV10 levels on a fine mesh in VASP (32 atoms): 68 s on 32 vCPUs (AMD EPYC).", "PBEsol levels on a fine mesh in VASP, 2 runs (32 atoms): 47 s each on 32 vCPUs (AMD EPYC).", "LDA levels on a fine mesh in VASP (32 atoms): 35 s on 32 vCPUs (Intel Xeon).", "HSE06 single point in VASP, 3 runs (8 to 32 atoms): 30 to 168 s each on 32 vCPUs (AMD EPYC).", "dielectric-dependent hybrid single point in VASP (32 atoms): 174 s on 32 vCPUs (Intel Xeon).", "a relaxation with the learned potential PET-MAD (32 atoms): 36 s on 8 vCPUs (Intel Xeon).", "PBEsol relaxation in VASP, 4 runs (8 to 16 atoms): 9 to 29 s each on 16 vCPUs (AMD EPYC, Intel Xeon).", "PBEsol forces on displaced atoms in VASP (16 atoms): 86 s on 16 vCPUs (AMD EPYC).", "r²SCAN+rVV10 relaxation in VASP, 2 runs (8 to 16 atoms): 57 to 439 s each on 16 vCPUs (AMD EPYC, Intel Xeon).", "PBEsol permittivity and Born charges by perturbation theory in VASP (16 atoms): 111 s on 16 vCPUs (Intel Xeon).", "r²SCAN+rVV10 forces on displaced atoms in VASP (16 atoms): 383 s on 16 vCPUs (AMD EPYC).", "LDA relaxation in VASP, 2 runs (8 to 16 atoms): 5 to 36 s each on 16 vCPUs (Intel Xeon).", "LDA forces on displaced atoms in VASP (16 atoms): 42 s on 16 vCPUs (AMD EPYC).", "PBEsol levels on a fine mesh in VASP, 2 runs (8 to 16 atoms): 25 to 38 s each on 16 vCPUs (AMD EPYC, Intel Xeon)."]}